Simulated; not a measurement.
{"fragment": "Cu(CF3C(O)CC(CF3)O)(hfac)", "formula": "CuC10HO4F12", "abbreviations": {"hfac": "hexafluoroacetylacetonate, C5HO2F6"}, "face": "θ-CuAl₂(101)", "about": "Part of a network of reactions for the thermal atomic layer deposition of CuAl2 on itself. The slab was cut from the crystal at rev-vdW-DF2's lattice (a = 6.044, c = 4.870 Å), and is 6.3 Å thick, with its lowest 42% of atoms held and Al and Cu outermost. In rev-vdW-DF2 its surface energy is 20% above that of the lowest face that was tried, (001), at chemical potentials midway between those of the film's equilibria with its two neighbouring solids. In rev-vdW-DF2's tests of this slab with Cl, CO and an adatom, a finer k-mesh than the energies' moved an energy of adsorption by up to 0.03 eV (2.5%), a wider cell (where the site was the same) by 0.01 eV (1.1%), and more held layers by 0.11 eV (10.4%), where the percentages are of those energies' mean size. By rev-vdW-DF2's static energies this ending would take up more Al even at the film's Al-poor limit, so a lone fragment here binds to a face that would probably be partly covered. The film is taken to be this form of the crystal, though it may grow in another, or be amorphous.", "method": "Plane-wave PAW DFT. rev-vdW-DF2 made the structures and vibrations, from starts that learned potentials proposed, and r²SCAN+rVV10, optB88-vdW and RPBE are single points on those structures. optB88-vdW is close kin to rev-vdW-DF2, so their agreement shows little, and RPBE has no dispersion, so it binds large fragments too weakly. A star marks what is adsorbed. Each fragment is alone in its cell on a clean face, where a film that grows is crowded and rough. Energies are electronic, with no zero-point energy unless they say so. The slab is Al64Cu32, with its lowest 40 atoms held, in a cell of 1.88 nm² by 25 Å, with a dipole correction. Its k-mesh is 2×2 shifted for structures and 2×2 shifted for energies, which are extrapolated from a Gaussian smearing of 0.2 eV. Each energy had a search for lower electronic states. rev-vdW-DF2's also tested for a magnet, and the other methods have spin only where it found one. Free molecules and solids were relaxed in rev-vdW-DF2 too, in cells and meshes of their own, and each method has one cutoff for them and the slab. Atoms count as bonded within 1.22 times the sum of their covalent radii plus 0.1 Å, and hollows of different stacking aren't told apart. Wavenumbers are with the slab held still, so by the reduced mass the stretch of a bond to one of its atoms is too low, by up to about half where that atom is much the lighter.", "search": "The learned potential PET-MAD relaxed 112 starts, which were made by docking it at random sites. It then tried 96 changes to the lowest. Another learned potential relaxed 144 more starts. DFT relaxed 4 of the proposed structures.", "known_errors": ["Against 9 binding energies of H, O and small molecules on Ru, Rh and Ir, derived from measurements, the mean absolute error was 0.33 eV (29% of the mean size) in rev-vdW-DF2, 0.49 (43%) in r²SCAN+rVV10, 0.33 (29%) in optB88-vdW and 0.29 (25%) in RPBE. In rev-vdW-DF2, all of them were too strong. RPBE's error is mostly that of NH₃ and two alkanes, which it binds too weakly or not at all. In rev-vdW-DF2, 7 differences between them of over 0.2 eV (0.61 on average) were 25% off, and 100% had the right sign. So rev-vdW-DF2 missed our pass mark (0.2 eV and 25%, with differences under 50% off and 85% right in sign). Trends between faces are barely tested. No measured case had a halogen, a precursor or a large ligand, or was on Mo or a compound.", "In all 26 whole reactions that were checked against tabulated enthalpies (of metal halides, carbonyls and RuO₄), all four methods put the way from the gaseous precursor to the film too far uphill, by a mean 1.6 to 1.9 eV a molecule (47% to 57% of the mean size). Their spread doesn't show this error, and how it's shared among the steps is unknown.", "A random 75 early fragments were searched again, about three times as hard and from another seed. In rev-vdW-DF2 that found a state over 0.1 eV lower (3% of a mean formation energy) in 6 of them, by at most 0.8 eV. The larger ones among them had had about 50 to 65 starts on PET-MAD, where later ones have 112."], "first_starts_that_became_something_else_on_PET-MAD": {"Cu(CF2C(O)CC(CF3)O)(hfac)* + F*": 11, "Cu(CF3C(O)CC(CF3)O)* + hfac*": 8, "Cu(hfac)* + CF3C(O)CC(CF3)O*": 7, "Cu(CF2C(O)CHC(CF3)O)(CF3C(O)CC(CF3)O)* + F*": 6, "others": 23}, "formation_energy_eV": {"reaction": "Cu(solid) + 4 H2O(g) + 10 CH4(g) + 12 HF(g) → Cu(CF3C(O)CC(CF3)O)(hfac)* + 29.5 H2(g)", "rev-vdW-DF2": 17.53, "r²SCAN+rVV10": 18.89, "optB88-vdW": 16.5, "RPBE": 22.73, "range": "6.23 eV, 33% of their mean size (2.39 eV without RPBE)", "signs": "agree"}, "in_rev-vdW-DF2": {"bonded": "Cu to 2 Al and 1 Cu; O to 1 Al (×3); C to 1 Al", "bonds_to_the_slab_Å": {"Cu1–Al(s)": [2.37, 2.64], "Cu1–Cu(s)": [2.39], "O2–Al(s)": [1.78], "O7–Al(s)": [1.86], "O16–Al(s)": [1.82], "C18–Al(s)": [2.04]}, "own_bonds_Å": {"O2–C3": 1.31, "C3–C4": 1.4, "C4–C6": 1.39, "Cu1–O7": 2.19, "C6–O7": 1.34, "C6–C8": 1.51, "C8–F9": 1.36, "C8–F10": 1.34, "C8–F11": 1.37, "C3–C12": 1.52, "C12–F13": 1.35, "C12–F14": 1.37, "C12–F15": 1.35, "O16–C17": 1.3, "C17–C18": 1.38, "C18–C19": 1.42, "Cu1–O20": 1.95, "C19–O20": 1.27, "C19–C21": 1.55, "C21–F22": 1.36, "C21–F23": 1.34, "C21–F24": 1.35, "C17–C25": 1.54, "C25–F26": 1.35, "C25–F27": 1.35, "C25–F28": 1.36}, "bader_charge_e": -3.28, "bader_charges_e": {"Cu1": -0.05, "O2": -1.35, "C3": 0.7, "C4": 0.03, "C6": 0.6, "O7": -1.32, "C8": 1.72, "F9": -0.62, "F10": -0.63, "F11": -0.64, "C12": 1.74, "F13": -0.63, "F14": -0.62, "F15": -0.62, "O16": -1.34, "C17": 0.72, "C18": -0.6, "C19": 0.85, "O20": -1.1, "C21": 1.76, "F22": -0.62, "F23": -0.62, "F24": -0.63, "C25": 1.76, "F26": -0.63, "F27": -0.62, "F28": -0.62}, "work_function_eV": {"clean": 4.58, "with_it": 5.19}, "d_band_centre_of_the_bonded_atoms_when_clean_eV": -3.3, "moment_of_the_cell_μB": 0.65, "largest_move_of_a_slab_atom_Å": 0.88, "poses_and_their_eV_above_it_on_the_structures_mesh": [["Cu to 2 Al and 1 Cu; O to 1 Al (×3); C to 1 Al", 0.0], ["Cu to 2 Al and 1 Cu; O to 1 Al (×2); C to 1 Al", 0.16], ["Cu to 2 Al and 1 Cu; O to 1 Al (×3); C to 1 Al", 0.25], ["Cu to 3 Al and 2 Cu; O to 1 Al (×3); C to 1 Al and 1 Cu", 0.3]], "structure_Å": "Cu1 0.00 0.00 1.28; O2 1.05 2.90 1.60; C3 0.66 3.22 2.81; C4 -0.54 2.81 3.40; H5 -0.70 3.12 4.43; C6 -1.55 2.05 2.83; O7 -1.53 1.53 1.59; C8 -2.77 1.64 3.62; F9 -2.77 0.30 3.84; F10 -2.86 2.26 4.81; F11 -3.91 1.91 2.92; C12 1.58 4.16 3.56; F13 2.88 3.93 3.25; F14 1.32 5.46 3.20; F15 1.44 4.08 4.90; O16 3.85 -3.70 1.46; C17 3.25 -2.92 2.31; C18 2.55 -1.77 2.02; C19 2.16 -0.76 2.93; O20 1.08 -0.10 2.89; C21 3.19 -0.14 3.91; F22 3.55 1.08 3.42; F23 2.67 0.05 5.13; F24 4.32 -0.87 4.04; C25 3.22 -3.60 3.70; F26 2.53 -2.89 4.62; F27 4.47 -3.80 4.17; F28 2.61 -4.81 3.59; Al(s) -0.84 -0.58 -0.86; Cu(s) 1.32 0.86 -0.52; Al(s) 1.89 -1.43 0.12; Al(s) 1.33 3.56 -0.03; Al(s) -2.55 1.98 0.09; Al(s) 4.23 -3.66 -0.32"}, "notes_on_the_results": {"doubts": ["It moves an atom of the slab by 0.88 Å, so it doesn't simply lie on the face as that was cut."]}, "run_times": ["a search for a fragment's poses with the learned potential PET-MAD (124 atoms): 2,160 s on 16 vCPUs (AMD EPYC).", "relaxations with a learned potential, and not DFT (124 atoms): 77 s on one shared H100.", "rev-vdW-DF2 relaxation of a slab, 5 runs (96 to 124 atoms): 142 to 1,828 s each on 16 vCPUs (AMD EPYC, Intel Xeon).", "rev-vdW-DF2 single point on a slab, with a search for lower electronic states, 3 runs (96 to 124 atoms): 40 to 602 s each on 16 vCPUs (Intel Xeon).", "r²SCAN+rVV10 single point on a slab, with a search for lower electronic states, 2 runs (96 to 124 atoms): 136 to 367 s each on 16 vCPUs (Intel Xeon).", "optB88-vdW single point on a slab, with a search for lower electronic states, 2 runs (96 to 124 atoms): 31 to 571 s each on 16 vCPUs (AMD EPYC, Intel Xeon).", "RPBE single point on a slab, with a search for lower electronic states, 2 runs (96 to 124 atoms): 27 to 560 s each on 16 vCPUs (AMD EPYC, Intel Xeon).", "rev-vdW-DF2 force constants of an adsorbate by finite differences in the DFT code, 5 runs (124 atoms): 1,233 to 4,784 s each on 16 vCPUs (AMD EPYC, Intel Xeon)."]}